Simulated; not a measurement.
{"formula": "Ba3SiO5", "space_group": "P-43m", "property": "infrared spectrum", "method": {"name": "r²SCAN, from the harmonic vibrations at Γ and the Born charges", "program": "dft", "known_error": "In our tests of r²SCAN on 200 measured infrared and Raman lines of 41 crystals, half of the frequencies were within 1.6% and nine in ten within 7%, soft ones worst, but no intensity was compared with a measurement."}, "notes": ["By symmetry, the optical modes are A1 + E, seen in Raman spectra alone; 5T2, seen in both Raman and infrared spectra; and 2T1, seen in neither.", "Only a few kinds of bond are examined in naming a mode's motion, so it may also stretch others.", "The lines are at their harmonic, transverse frequencies. Stability away from Γ wasn't calculated. Intensities are areas, averaged over directions and for a mole of the formula as it's written. A relative one has the largest as 100, and is null where symmetry forbids the line. Only the main shares of the kinetic energy are given.", "The remaining notes are on the crystal's structure and ground state.", "The gap in r²SCAN is typically 20 to 30% too narrow, by our tests."], "values": {"infrared_active_lines": 5, "strongest_line_cm-1": 858, "its_intensity_km_per_mol": 2851, "total_intensity_km_per_mol": 6101, "highest_polar_longitudinal_frequency_cm-1": 914, "lines": [{"frequency_cm-1": 28, "symmetry": "T1", "relative_intensity": null, "raman_active": false, "kinetic_energy": "Ba 65%, O 35%"}, {"frequency_cm-1": 119, "symmetry": "T2", "relative_intensity": 13, "raman_active": true, "kinetic_energy": "Ba 89%"}, {"frequency_cm-1": 142, "symmetry": "T1", "relative_intensity": null, "raman_active": false, "kinetic_energy": "O 65%, Ba 35%", "motion": "turns SiO₄ groups"}, {"frequency_cm-1": 166, "symmetry": "T2", "relative_intensity": 66, "raman_active": true, "kinetic_energy": "O 55%, Ba 30%, Si 15%", "motion": "shifts SiO₄ groups"}, {"frequency_cm-1": 202, "symmetry": "T2", "relative_intensity": 20, "raman_active": true, "kinetic_energy": "O 95%"}, {"frequency_cm-1": 391, "symmetry": "E", "relative_intensity": null, "raman_active": true, "kinetic_energy": "O 100%", "motion": "bends SiO₄ groups"}, {"frequency_cm-1": 486, "symmetry": "T2", "relative_intensity": 16, "raman_active": true, "kinetic_energy": "O 72%, Si 27%", "motion": "bends SiO₄ groups"}, {"frequency_cm-1": 818, "symmetry": "A1", "relative_intensity": null, "raman_active": true, "kinetic_energy": "O 100%", "motion": "stretches Si–O symmetrically"}, {"frequency_cm-1": 858, "symmetry": "T2", "relative_intensity": 100, "raman_active": true, "kinetic_energy": "O 55%, Si 45%", "motion": "stretches Si–O antisymmetrically"}]}, "structure": {"cell": {"a": 5.488}, "sites": [["Ba", "3c", 0, 0.5, 0.5], ["Si", "1a", 0, 0, 0], ["O", "1b", 0.5, 0.5, 0.5], ["O", "4e", 0.173, 0.173, 0.173]], "relaxed_in": "r²SCAN", "starting_structure": "a calculated one from the Open Quantum Materials Database"}, "ground_state": {"method": "r²SCAN", "program": "dft", "energy_above_hull_meV_per_atom": 89, "magnetic_order": "none"}, "notes_on_the_results": {"notes": ["The Born charges, as means over directions and each element's atoms, are 2.64 for Ba, 3.10 for Si and −2.20 for O. A line's dipole needn't follow from the mean Born charges, since their principal values run from −2.81 to −1.74 for O. A flat surface's strongest phonon polariton, at which the permittivity is −1, lies at 900 cm⁻¹.", "The remaining notes are on the crystal's structure and ground state.", "The crystal lies 89 meV per atom above another structure of this formula, a measured one (COD 2106454) in space group I4/mcm."]}, "run_times": {"this_property": ["r²SCAN DFPT Γ-point phonons, permittivity and Born charges with their ground state (9 atoms, 54 k-points, further k-points of its own for the field's response): 43 s on 4 vCPUs (AMD EPYC)."]}}